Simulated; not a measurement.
{"formula": "Y3RuGe2", "space_group": "Pnma", "property": "electric field gradients and quadrupole couplings", "method": {"name": "r²SCAN", "program": "dft", "known_error": "In our tests on 74 crystals, 83 quadrupole couplings of various elements lay typically 10% from the measured ones, and within 25% four times in five, though small ones can be far off."}, "notes": ["The gradients are for atoms at rest. Vzz is the tensor's principal value of largest size. A coupling is the size of eQVzz/h, for the isotope's tabulated quadrupole moment Q (Stone, IAEA, INDC(NDS)-0833, 2021). A site's number counts its element's sites in the structure's order."], "caution": "Some of these results are doubtful; see the notes after them.", "structure": {"cell": {"a": 11.731, "b": 4.185, "c": 11.241}, "sites": [["Y", "4c", 0.0562, 0.25, 0.1277], ["Y", "4c", 0.2252, 0.25, 0.7965], ["Y", "4c", 0.3789, 0.25, 0.0538], ["Ru", "4c", 0.1305, 0.25, 0.3673], ["Ge", "4c", 0.3097, 0.25, 0.4962], ["Ge", "4c", 0.4898, 0.25, 0.8123]], "relaxed_in": "r²SCAN", "starting_structure": "a calculated one from the Alexandria database"}, "values": {"sites": {"Y1": {"Vzz_1e21_V_per_m2": -3.92, "asymmetry": 0.23}, "Y2": {"Vzz_1e21_V_per_m2": -6.0, "asymmetry": 0.35}, "Y3": {"Vzz_1e21_V_per_m2": 7.3, "asymmetry": 0.32}, "Ru": {"Vzz_1e21_V_per_m2": 14.4, "asymmetry": 0.38, "isotope": "101Ru", "quadrupole_coupling_size_MHz": 160, "highest_NQR_line_MHz": 46.6}, "Ge1": {"Vzz_1e21_V_per_m2": 4.63, "asymmetry": 0.87, "Vzz_axis": "at 74° to its shortest bond (to Ru)", "isotope": "73Ge", "quadrupole_coupling_size_MHz": 22.0, "highest_NQR_line_MHz": 3.43}, "Ge2": {"Vzz_1e21_V_per_m2": 1.66, "asymmetry": 0.19, "Vzz_axis": "along c", "isotope": "73Ge", "quadrupole_coupling_size_MHz": 7.86, "highest_NQR_line_MHz": 1.31}}}, "ground_state": {"method": "r²SCAN", "program": "dft", "energy_above_hull_meV_per_atom": 46, "magnetic_order": "none"}, "notes_on_the_results": {"notes": ["By Löwdin's projections, Ge1's p orbital along the axis of Vzz holds 1.10 electrons, and the two across it 1.11 each on average; Ge2's p orbital along the axis of Vzz holds 1.10 electrons, and the two across it 1.07 each on average. These counts move charge from anions to cations, so they compare only between sites with like neighbours, and to about 0.03 electron. In our tests an imbalance of under 0.2 electron followed the gradient poorly.", "At Y1, Y2, Y3 and Ru, a coarser mesh of k-points may change the gradient by up to a quarter, or by 0.04 × 10²¹ V/m² where it is small.", "Where the asymmetry is near 1, Vzz's sign and axis say little."]}, "run_times": {"this_property": ["r²SCAN single point with electric field gradients, 2 runs (24 atoms): 26 s (162 k-points) and 46 s (352 k-points) on 16 vCPUs (Intel Xeon).", "r²SCAN single point (24 atoms, 162 k-points): 41 s on 16 vCPUs (AMD EPYC).", "Together these used 30 vCPU-minutes."]}}